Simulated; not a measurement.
{"formula": "C2H10MoN2O10S2", "space_group": "C2/c", "property": "spin–orbit splittings at the band edges", "method": {"name": "r²SCAN with spin–orbit coupling", "program": "dft", "known_error": "In our tests on 11 semiconductors with no atom heavier than tellurium, r²SCAN's split-off energies were typically 5% under the measured ones (in Carrier and Wei, arXiv:cond-mat/0403409), while its gaps are usually too narrow, and its spin splittings have had only one test against measurement (Sakano et al., arXiv:1205.3005)."}, "notes": ["The bands, and so the gap, were made self-consistent with spin–orbit coupling, with no atom moved.", "The crystal has an inversion, which with time reversal keeps every level twofold, so no band's spins are split.", "Coordinates of k are in the reciprocal axes of the conventional cell.", "The remaining notes are on the crystal's structure and ground state.", "In our tests on oxides, the gap in r²SCAN with a U missed measured ones by 0.5 eV on average, and was about as often too wide as too narrow."], "values": {"r²SCAN_gap_without_the_coupling_eV": 3.15, "r²SCAN_gap_with_the_coupling_eV": 3.14, "valence_top_at": "zone-boundary point k = (0, 1, 0)", "conduction_bottom_at": "near k = (0.67, 0, 0)", "valence_spin_splitting_meV": 0, "valence_spin_splitting_coefficient_α_eV_Å": 0, "conduction_spin_splitting_meV": 0, "conduction_spin_splitting_coefficient_α_eV_Å": 0}, "structure": {"cell": {"a": 9.665, "b": 13.469, "c": 8.652, "beta": 120.43}, "sites": [["N", "8f", 0.0517, 0.1827, 0.0673], ["H", "8f", 0.0157, 0.1913, 0.5696], ["H", "8f", 0.0977, 0.1115, 0.0942], ["H", "8f", 0.1129, 0.2672, 0.3992], ["H", "8f", 0.1371, 0.1352, 0.3988], ["H", "8f", 0.1453, 0.2333, 0.1148], ["Mo", "4e", 0, 0.5553, 0.25], ["C", "8f", 0.0511, 0.1964, 0.3518], ["S", "8f", 0.2503, 0.4261, 0.1776], ["O", "8f", 0.0864, 0.3679, 0.6677], ["O", "8f", 0.1073, 0.4244, 0.2009], ["O", "8f", 0.122, 0.0124, 0.6909], ["O", "8f", 0.1947, 0.4712, 0.9925], ["O", "8f", 0.1986, 0.1763, 0.8219]], "relaxed_in": "r²SCAN+U+rVV10 (U = 2.7 eV on Mo)", "starting_structure": "a measured one from the Crystallography Open Database"}, "ground_state": {"method": "r²SCAN+U+rVV10", "program": "dft", "energy_above_hull_meV_per_atom": 103, "magnetic_order": "none"}, "notes_on_the_results": {"notes": ["Without the coupling, neither edge is a threefold level that lies clear of the other bands, so no split-off energy is given."]}, "run_times": {"this_property": ["r²SCAN single point, 2 runs (54 atoms): 5 s (3×3×3 k-mesh) and 9 s (84 k-points) on 16 vCPUs (AMD EPYC).", "r²SCAN single point with band energies, 3 runs (54 atoms, 3×3×3 k-mesh): from 7 s (bands at 22 k-points) to 32 s (bands at 72 k-points) on 16 vCPUs, summing to 51 s.", "r²SCAN+SOC single point with band energies (54 atoms, 3×3×3 k-mesh, with a search for the band edges over many further k-points): 30 s on 16 vCPUs (Intel Xeon).", "Together these used 25 vCPU-minutes."]}}